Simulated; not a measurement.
{"formula": "Cr14MoO24", "space_group": "P-1", "property": "effective masses", "method": {"name": "r²SCAN+U without spin–orbit coupling or phonons, as the bare bands' conductivity masses, averaged over each edge's carriers at 300 K", "program": "The DFT code and BoltzTraP2 26.3.1"}, "notes": ["A carrier's mass is the harmonic mean over directions.", "The distance to the next band is the least at one k-point, among the states within 0.1 eV of the edge.", "The moments are held in their order, which a real crystal may have lost at 300 K. Another order, even of nearly the same energy, can halve or double a heavy mass.", "Values are capped at 50 mₑ. A heavier mass is only rough, and the interpolation's noise can make it far too light.", "The calculated cell is nearly 4 copies of a smaller one. That folds the bands, so the next band can be the same one, brought from another wavevector.", "These masses can depend strongly on the U, and with the same U two codes differed by a quarter in one of our tests. Real carriers in such a crystal may hop as small polarons, which are left out.", "The remaining notes are on the crystal's structure and ground state.", "In our tests on oxides, the gap in r²SCAN with a U missed measured ones by 0.5 eV on average, and was about as often too wide as too narrow.", "r²SCAN+U can choose the wrong magnetic order, or give one to a crystal that really has none."], "caution": "Some of these results are doubtful; see the notes after them.", "values": {"electron_mass_mₑ": "over 50", "electron_masses_by_direction_mₑ": {"at 4° from b": 25, "at 8° from the normal to the bc plane": "over 50", "normal to the ab plane": "over 50"}, "electron_density_of_states_mass_mₑ": 16, "effective_density_of_conduction_states_at_300_K_per_cm3": 1.6e+21, "distance_to_the_next_conduction_band_of_its_spin_eV": 0.08, "hole_mass_mₑ": 5.9, "hole_masses_by_direction_mₑ": {"at 5° from a": 3.3, "at 6° from the normal to the ac plane": 4.8, "normal to the ab plane": "over 50"}, "hole_density_of_states_mass_mₑ": 4.5, "effective_density_of_valence_states_at_300_K_per_cm3": 2.4e+20, "distance_to_the_next_valence_band_of_its_spin_eV": 0.36}, "structure": {"cell": {"a": 5.026, "b": 5.385, "c": 16.586, "alpha": 83.91, "beta": 81.32, "gamma": 62.31}, "sites": [["Cr", "2i", 0.0626, 0.4601, 0.413], ["Cr", "2i", 0.064, 0.6742, 0.2104], ["Cr", "2i", 0.2083, 0.7779, 0.8295], ["Cr", "2i", 0.3189, 0.699, 0.6618], ["Cr", "2i", 0.3079, 0.9207, 0.4622], ["Cr", "2i", 0.4022, 0.0911, 0.0901], ["Cr", "2i", 0.4357, 0.8402, 0.2888], ["Mo", "1a", 0, 0, 0], ["O", "2i", 0.0148, 0.7114, 0.9382], ["O", "2i", 0.0408, 0.7375, 0.4859], ["O", "2i", 0.1068, 0.118, 0.3616], ["O", "2i", 0.1554, 0.1125, 0.8916], ["O", "2i", 0.214, 0.4988, 0.7629], ["O", "2i", 0.2322, 0.9535, 0.1886], ["O", "2i", 0.2557, 0.5695, 0.3123], ["O", "2i", 0.2911, 0.9846, 0.7324], ["O", "2i", 0.3644, 0.3576, 0.61], ["O", "2i", 0.3851, 0.3879, 0.1474], ["O", "2i", 0.4095, 0.8088, 0.0169], ["O", "2i", 0.4883, 0.191, 0.4378]], "relaxed_in": "r²SCAN+U (U = 1 eV on Cr and 2.7 eV on Mo)", "starting_structure": "a calculated one from the Materials Project"}, "ground_state": {"method": "r²SCAN+U", "program": "dft", "energy_above_hull_meV_per_atom": 63, "magnetic_order": "antiferromagnetic"}, "notes_on_the_results": {"notes": ["Electrons: 25.4 mₑ at 4° from b, 120 at 8° from the normal to the bc plane and 49000 normal to the ab plane, with a harmonic mean of 63. Their density-of-states mass, with all bands and valleys, is 15.8 mₑ. At the edge's own wavevector, the next band of its spin lies 0.08 eV higher. Among the states within 0.1 eV of the edge, that vertical distance is no smaller.", "Holes: 3.34 mₑ at 5° from a, 4.80 at 6° from the normal to the ac plane and 75000 normal to the ab plane, with a harmonic mean of 5.91. Their density-of-states mass, with all bands and valleys, is 4.51 mₑ. At the edge's own wavevector, the next band of its spin lies 0.48 eV lower. Among the states within 0.1 eV of the edge, that vertical distance falls to about 0.36 eV.", "The gap of these bands, 1.03 eV, is well under HSE06's, 2.01, but HSE06 can overstate the gaps of such compounds, so either may be the nearer.", "The remaining notes are on the crystal's structure and ground state.", "Against the structure on which the magnetic orders were first compared, the lowest one's relaxation shifts atoms by up to 0.06 Å."], "on_the_method": {"known_error": "We have no test on magnets or on bands as narrow as its electrons' and holes', whose masses depend strongly on the functional and the U, and whose real carriers often hop as small polarons."}}, "run_times": {"this_property": ["r²SCAN+U single point with band energies, 5 runs (39 atoms, 128 k-points, spin-polarised): from 1.9 min (bands at 82 k-points) to 10 min (bands at 320 k-points) on 16 vCPUs, summing to 23 min.", "BoltzTraP2, band interpolation and Boltzmann transport (39 atoms, 12 bands, 186 irreducible k-points): 5 s on 4 vCPUs (AMD EPYC).", "Together these used 6.2 vCPU-hours."]}}